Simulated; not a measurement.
{"formula": "AgZn2", "space_group": "Fd-3m", "property": "relaxed structure and formation energy", "method": {"name": "r²SCAN", "program": "dft", "known_error": "On alloys and other crystals with few anions or none in our tests, it missed measured formation enthalpies by 0.05 eV per atom and volumes by 1.5% on average. Its competing phases and elements may have used any of our builds. Put on one zero, their energies agreed within 0.13 meV per atom in nine of ten, but about one magnetic run in fifty ended in another state."}, "notes": ["A learned potential took the relaxation's first steps, and DFT finished it. No distortion of lower symmetry was looked for, except any that an order of spins or orbitals brings, so the crystal may be unstable against one.", "The hull is built from a list of measured and predicted phases of these elements, in the same method. Most of those were relaxed by a learned potential and then loosely by DFT, which in a few left the potential's cell as it was.", "In our tests the cohesive energies of 22 transition metals missed by 0.4 eV per atom on average, and a compound carries its elements' errors in proportion.", "The states at the Fermi level are averaged over about 0.1 eV.", "The formation energy is relative to fcc Ag and hcp Zn."], "values": {"formation_energy_eV_per_atom": -0.048, "energy_above_hull_meV_per_atom": 0, "cohesive_energy_eV_per_atom": 1.99, "band_gap_eV": 0.0, "states_at_fermi_level_per_eV_per_atom": 0.18, "unenhanced_sommerfeld_coefficient_mJ_per_K2_per_mol_of_atoms": 0.41, "density_g_per_cm3": 8.82, "volume_Å3_per_atom": 14.98, "magnetic_order": "none", "dimensions_of_bonding": 3, "is_polar": false, "nearest_neighbours_Å": {"Zn–Zn": 2.51, "Ag–Zn": 2.95}, "neighbours": {"Ag": "12 Zn at 2.95 Å and 4 Ag at 3.08 Å", "Zn": "6 Zn at 2.51 Å and 6 Ag at 2.95 Å [icosahedron]"}, "lowest_mixture_of_other_formulas": [{"formula": "Ag6Zn7", "space_group": "R-3m", "share_of_atoms": 0.565, "formation_energy_eV_per_atom": -0.052, "structure_is_from": "Alexandria"}, {"formula": "AgZn5", "space_group": "P-62m", "share_of_atoms": 0.435, "formation_energy_eV_per_atom": -0.032, "structure_is_from": "OQMD"}], "energy_above_that_mixture_meV_per_atom": -5}, "structure": {"origin_choice": 2, "cell": {"a": 7.11}, "sites": [["Ag", "8a", 0.125, 0.125, 0.125], ["Zn", "16d", 0.5, 0.5, 0.5]], "relaxed_in": "r²SCAN", "before_relaxation": {"source": "a calculated one from the Open Quantum Materials Database", "space_group": "Fd-3m", "origin_choice": 2, "cell": {"a": 7.191}, "sites": [["Ag", "8a", 0.125, 0.125, 0.125], ["Zn", "16d", 0.5, 0.5, 0.5]]}}, "notes_on_the_results": {"notes": ["Another structure of this formula, one built by analogy with a form of Mg₂Ag, in space group Cmcm, lies 11 meV per atom above the crystal.", "The relaxed crystal is itself among the listed phases, one built by analogy with a form of AgBe₂.", "No lower state came from starting with parallel spins."]}, "run_times": {"relaxation_and_ground_state": ["The learned potential PET-MAD, first guess at the structure, which DFT may not use (6 atoms): 15 s on 4 vCPUs (Intel Xeon).", "r²SCAN single point, 5 runs (6 atoms): from 3 s (5×5×5 k-mesh, spin-polarised) to 6 s (1,024 k-points) on 4 vCPUs, summing to 23 s.", "r²SCAN relaxation (6 atoms, 432 k-points, 4 steps): 6 s on 4 vCPUs (AMD EPYC).", "r²SCAN single point with band energies (6 atoms, 8×8×8 k-mesh, bands at 96 k-points): 11 s on 4 vCPUs (AMD EPYC).", "Together these used 3.7 vCPU-minutes."]}}